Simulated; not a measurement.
{"formula": "Cu6Zn3Ga2", "space_group": "C2/m", "property": "optical response and colour of a metal", "method": {"name": "r²SCAN", "program": "dft", "known_error": "In our tests on 21 metals, its reflectance near 633 nm missed the measured one by 4 percentage points in the median, but by 19 to 28 in copper, TiN and AuAl₂, and in an earlier test by 38 in VN."}, "notes": ["The spectrum is that of independent particles, without local fields or spin–orbit coupling. The free electrons' damping isn't calculated, but taken as 0.1 eV. The transitions between bands are smeared by 0.1 eV, and their lifetimes, which would smooth peaks and dips, are left out.", "A reflectance is a flat surface's at normal incidence, and the colour is that of its mirror reflection in daylight. They and ε are means over polarisations. The film is free-standing and has that mean ε, and the sunlight is AM1.5G. The sphere is far smaller than the wavelength, and a value for a range is a mean over photon energy.", "r²SCAN puts the filled d bands of Cu too high, so any transitions from them begin too low, in a true metal by some tenths of an eV.", "The lowest plasmon is taken as the first energy at which ε₁ rises through zero with an ε₂ under 2, or under 5 if that zero is sharp. The strongest peak of energy loss can lie far higher. Over 8 eV ε₁ often grazes zero, so the plasmon can be many eV wide, and another zero could have counted. Its energy hasn't been tested against measurement."], "values": {"unscreened_plasma_energy_of_free_electrons_eV": 6.07, "least_unscreened_plasma_energy_over_polarisations_eV": 5.45, "polarisation_of_plasmon_and_onset": "in the direction in which the crystal conducts best", "lowest_plasmon_eV": 13.65, "interband_onset_eV": null, "reflectance_percent": {"450 nm": 63, "550 nm": 65, "633 nm": 70, "650 nm": 71}, "permittivity_at_633_nm": {"ε1": -14, "ε2": 20}, "interband_ε2": {"0.5 eV": 76, "0.75 eV": 78, "1 eV": 63, "1.25 eV": 39, "1.5 eV": 25, "2 eV": 19, "3 eV": 13, "5 eV": 6.1}, "plasmonic_quality_−ε1/ε2_at_633_nm": 0.7, "colour_CIELAB": {"L*": 85, "a*": 3, "b*": 3, "C*": 4}, "sunlight_absorbed_by_an_opaque_piece_percent": 27, "daylight_through_a_10_nm_film_percent": 23, "width_of_hyperbolic_range_eV": 0.0, "absorption_of_a_small_sphere_in_water_um2_per_um3": {"400 to 700 nm": 15, "700 to 1350 nm": 3.0}, "mean_interband_ε2_from_800_to_2500_nm": 57}, "structure": {"cell": {"a": 5.045, "b": 7.879, "c": 7.598, "beta": 107.59}, "sites": [["Cu", "4g", 0, 0.22, 0], ["Cu", "8j", 0.0809, 0.2645, 0.343], ["Zn", "2c", 0, 0, 0.5], ["Zn", "4i", 0.2678, 0, 0.8519], ["Ga", "4i", 0.268, 0, 0.2283]], "relaxed_in": "r²SCAN", "starting_structure": "a calculated one from the Alexandria database"}, "ground_state": {"method": "r²SCAN", "program": "dft", "energy_above_hull_meV_per_atom": 87, "magnetic_order": "none"}, "notes_on_the_results": {"notes": ["The free electrons' plasma energy is 6.07 eV (6.6 nearly perpendicular to the ab plane, 6.1 at 6° from a and 5.5 along b). The plasmon is given for light polarised in the direction in which the crystal conducts best. With the transitions between bands, the lowest plasmon lies at 13.65 eV, where that polarisation's ε₁ rises through zero and ε₂, with the free electrons' part, is 0.95.", "For light polarised in the direction in which the crystal conducts best, the ε₂ of the transitions between bands is already over 1 at 0.3 eV, the lowest energy that is looked at, so no onset is given. A clear window, in which it stays under 1 just above the plasmon, is looked for only where the plasmon lies under 5 eV.", "At 633 nm, depending on the polarisation, the reflectance runs from 68 to 75%, a contrast of 7 points.", "The absorption of a small sphere of it in water has no strong, clear peak between 0.5 and 5 eV, but rises to 86 μm² per μm³ by 5 eV. The sphere's plasmon needs ε₁ near −3.5 and a small ε₂."]}, "run_times": {"this_property": ["r²SCAN single point with independent-particle optics (11 atoms, 420 k-points, 210-point k-mesh for the optics, 135 bands, k·p interpolation between the k-points): 67 s on 16 vCPUs (Intel Xeon)."]}}